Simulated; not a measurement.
{"formula": "Y2IrInC", "space_group": "P4/mmm", "property": "plasma frequency and Fermi velocity", "method": {"name": "r²SCAN", "program": "The DFT code and BoltzTraP2 26.3.1", "known_error": "In our tests on 28 metals, its plasma frequencies missed the measured ones by 13% in the median and were mostly too high, most of all in the magnets Fe and FeSn, at 1.7 and 2.6 times the measured."}, "notes": ["BoltzTraP2 interpolated the bands from 195 irreducible k-points. The sums over the Fermi surface are at 300 K, without spin–orbit coupling. The plasma frequency is Drude's, unscreened. All electrons are taken to have one mean free path λ, which isn't calculated. Correlations that make electrons heavier are left out."], "structure": {"cell": {"a": 5.056, "c": 3.91}, "sites": [["Y", "2e", 0, 0.5, 0.5], ["Ir", "1a", 0, 0, 0], ["In", "1c", 0.5, 0.5, 0], ["C", "1b", 0, 0, 0.5]], "relaxed_in": "r²SCAN", "starting_structure": "a calculated one from the Alexandria database"}, "values": {"plasma_frequency_eV": 5.1, "rms_fermi_velocity_1e5_m_per_s": 6.72, "resistivity_times_mean_free_path_1e-16_ohm_m2": 13.3, "lowest_plasma_frequency_eV": 4.61, "highest_plasma_frequency_eV": 5.95, "resistivity_times_mean_free_path_along_best_axis_1e-16_ohm_m2": 10.1, "resistivity_times_mean_free_path_along_worst_axis_1e-16_ohm_m2": 15.8}, "ground_state": {"method": "r²SCAN", "program": "dft", "energy_above_hull_meV_per_atom": 79, "magnetic_order": "none"}, "notes_on_the_results": {"notes": ["The plasma frequency is 4.61 eV in the ab plane and 5.95 along c, with a root mean square of 5.10. On their own k-mesh, these sums have 0.44 states per eV and atom at the Fermi level.", "The resistivity times λ is 15.8 × 10⁻¹⁶ Ω m² in the ab plane and 10.1 along c, with a harmonic mean of 13.3."]}, "run_times": {"this_property": ["r²SCAN single point with band energies, 3 runs (5 atoms, 432 k-points): from 10 s (bands at 84 k-points) to 24 s (bands at 320 k-points) on 4 vCPUs, summing to 47 s.", "BoltzTraP2, band interpolation and Boltzmann transport, 2 runs (5 atoms, 4 bands): 6 s (84 irreducible k-points) and 6 s (195 irreducible k-points) on 4 vCPUs (Intel Xeon).", "Together these used 3.9 vCPU-minutes."]}}